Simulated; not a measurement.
{"formula": "SrZn3", "space_group": "Cmcm", "property": "Bader charges", "method": {"name": "r²SCAN, with Bader's analysis of the density", "program": "our DFT code", "known_error": "In our tests on over 100 crystals, our DFT code's and VASP's mean charges of an element differed by 0.01 e in the median, and by about 0.3 e at most, in perchlorates, where our DFT code's match a calculation with all the electrons."}, "notes": ["A Bader charge is not an oxidation state: in a salt it's usually smaller, and in an alloy it also counts how the atoms share the space.", "Our own script averages the atoms' charges, and gives any maximum of the density on a bond between two like atoms of a non-metal or metalloid to those atoms.", "Electrons between the atoms, as in an electride, count as an atom's unless the density has a maximum there."], "values": {"mean_charges_e": {"Sr": 1.33, "Zn": -0.44}, "mean_basin_volumes_Å3": {"Sr": 21.2, "Zn": 21.8}}, "structure": {"cell": {"a": 4.174, "b": 11.365, "c": 7.311}, "sites": [["Sr", "4c", 0, 0.0414, 0.25], ["Zn", "4c", 0, 0.7621, 0.25], ["Zn", "8f", 0, 0.3221, 0.0662]], "relaxed_in": "r²SCAN", "starting_structure": "a calculated one from the Alexandria database"}, "ground_state": {"method": "r²SCAN", "program": "our DFT code", "energy_above_hull_meV_per_atom": 18, "magnetic_order": "none"}, "run_times": {"this_property": ["Our DFT code, r²SCAN single point with Bader charges (8 atoms, 540 k-points): 52 s on 4 vCPUs (Intel Xeon)."]}}